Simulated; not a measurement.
{"series": "Decomposition of Ti(L)3 in the gas", "what_changes": "the ligand L", "about": "These values are gathered from the members' own records, and the series may have further members that aren't given here. A pair of members is compared in the methods that have both. The methods disagree on it if two put it in opposite orders, each by more than any stated margin, and it's otherwise too close to tell if one is within that margin. Signs are counted likewise. A percentage is null where the mean size is within the margin. Agreement between methods doesn't show that they're right.", "quantities": [{"quantity": "log10 of the forward rate per second of the first step of decomposition, or of a ceiling on it, at 300 °C", "methods_and_checks": ["Single points in Gaussian bases in the DFT code, on PBE0-D3(BJ) structures, for the single steps that a search with the learned potential OrbMol-v2 found likeliest. Saddles have transition-state theory's rates, and bonds that break without one a ceiling, from rejoining at every collision. The rates are for 10 Pa of the vapour in 100 Pa of N2, and are forward ones alone, so less is lost where the products rejoin. Surfaces, chains and routes of several steps aren't counted, and can be far faster. Against 5 measured rates of silanes' and aluminium alkyls' eliminations at high pressure, the rates were off by a mean factor of 18.1 in ωB97M-V, 19.8 in PBE0-D3(BJ) and 86.0 in r²SCAN-D4. As free-energy barriers, in ωB97M-V, 8 differences between them of over 0.2 eV (0.68 on average) were 29% off, and 100% had the right sign. So ωB97M-V missed our pass mark (tenfold, with differences under 50% off and 85% right in sign). No transition metal's rate was checked, nor the slowing at low pressure."], "members": [{"member": "TiBr3", "note": "In ωB97M-V at 300 °C the fastest is TiBr3 → TiBr2 + Br, which has only a ceiling. It's for single molecules, with no oligomer counted. Its own record has doubts.", "ωB97M-V": -17.4, "PBE0-D3(BJ)": -19.2, "r²SCAN-D4": -21.1, "ωB97M(2)": -19.4, "CCSD(T)": -19.8}, {"member": "TiCl3", "note": "In ωB97M-V at 300 °C the fastest is TiCl3 → TiCl2 + Cl, which has only a ceiling. It's for single molecules, with no oligomer counted.", "ωB97M-V": -24.8, "PBE0-D3(BJ)": -25.4, "r²SCAN-D4": -27.3, "ωB97M(2)": -25.4, "CCSD(T)": -25.8}, {"member": "TiF3", "note": "In ωB97M-V at 300 °C the fastest is TiF3 → TiF2 + F, which has only a ceiling. It's for single molecules, with no oligomer counted.", "ωB97M-V": -41.1, "PBE0-D3(BJ)": -40.4, "r²SCAN-D4": -42.4, "ωB97M(2)": -41.8, "CCSD(T)": -42.4}, {"member": "TiI3", "note": "In ωB97M-V at 300 °C the fastest is TiI3 → TiI2 + I, which has only a ceiling. It's for single molecules, with no oligomer counted. Its own record has doubts.", "ωB97M-V": -9.6, "PBE0-D3(BJ)": -12.0, "r²SCAN-D4": -13.7, "ωB97M(2)": -12.5, "CCSD(T)": -12.8}], "agreement": {"margin": 0.5, "all methods": {"on_each_member's_sign": {"agree": 4, "disagree": 0}, "on_each_pair's_order": {"agree": 6, "disagree": 0}}, "PBE0-D3(BJ) against ωB97M-V": {"on_each_member's_sign": {"agree": 4, "disagree": 0}, "on_each_pair's_order": {"agree": 6, "disagree": 0}, "mean_difference": -1.02, "mean_absolute_difference_as_percent_of_the_mean_size": 5.9, "mean_absolute_difference_in_changes_between_members_as_percent_of_their_mean_size": 10.3}, "r²SCAN-D4 against ωB97M-V": {"on_each_member's_sign": {"agree": 4, "disagree": 0}, "on_each_pair's_order": {"agree": 6, "disagree": 0}, "mean_difference": -2.9, "mean_absolute_difference_as_percent_of_the_mean_size": 12.5, "mean_absolute_difference_in_changes_between_members_as_percent_of_their_mean_size": 9.4}, "ωB97M(2) against ωB97M-V": {"on_each_member's_sign": {"agree": 4, "disagree": 0}, "on_each_pair's_order": {"agree": 6, "disagree": 0}, "mean_difference": -1.55, "mean_absolute_difference_as_percent_of_the_mean_size": 6.7, "mean_absolute_difference_in_changes_between_members_as_percent_of_their_mean_size": 8.0}, "CCSD(T) against ωB97M-V": {"on_each_member's_sign": {"agree": 4, "disagree": 0}, "on_each_pair's_order": {"agree": 6, "disagree": 0}, "mean_difference": -1.98, "mean_absolute_difference_as_percent_of_the_mean_size": 8.5, "mean_absolute_difference_in_changes_between_members_as_percent_of_their_mean_size": 7.6}}}]}